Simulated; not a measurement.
{"formula": "La2RuOsP2O2", "space_group": "P-4m2", "property": "orbital make-up of the electronic states", "method": {"name": "r²SCAN, with Löwdin's projections of the states", "program": "our DFT code", "known_error": "In our tests on 61 crystals, our DFT code and VASP agreed within 0.05 eV on a centre and 1 point on a share nine times in ten, but another choice of orbitals often changes a share by 10 to 60% of itself, and typically moves a centre by 0.1 eV, or by 0.3 for an early metal's d and 0.7 for a metal's p."}, "notes": ["Our DFT code projects the states on free atoms' orbitals, made orthogonal by Löwdin's method, and our own script averages over energy, so counts and shares are approximate.", "A shell's centre is the mean energy of the middle 80% of its filled states, over all its element's atoms, and its marks are the means around their 10% and 90% points. Its count includes its share of the bonds, so a formally empty shell has one too.", "What a shell has below the lowest energy that is counted, as in the 2s bands of N, O and F, is left out, so its count can be short.", "Energies are from the Fermi level, and states are counted down to −12 eV. A shell may have gaps between its marks, so its centre is a mean and needn't be a level. Weight in a distant band can pull a mark far out, and the centre too.", "Densities of states are of both spins, and are converged to about 5%, except beside narrow peaks and in dips. Those at the Fermi level are averaged over about 0.1 eV, so beside a steep edge they take in its tail.", "The rest of the states lies in shells that aren't named, such as most elements' outer s, or in no orbital, as between the atoms. Most metals' empty p shells aren't projected on, so their neighbours' counts and shares take in part of that weight.", "The d shell of La is wide enough to take in part of the neighbours' states, so its weight in the filled states and at the Fermi level can be too high.", "The f shell of La is empty in the free atom, so its count is mixed in from other states, and its weight in the filled states and at the Fermi level depends much on the projection.", "These states are calculated without spin–orbit coupling, which would split Os 5d."], "structure": {"cell": {"a": 4.05, "c": 8.517}, "sites": [["La", "2g", 0, 0.5, 0.3555], ["Ru", "1a", 0, 0, 0], ["Os", "1b", 0.5, 0.5, 0], ["P", "2g", 0, 0.5, 0.864], ["O", "1c", 0.5, 0.5, 0.5], ["O", "1d", 0, 0, 0.5]], "relaxed_in": "r²SCAN", "starting_structure": "a calculated one from the Open Quantum Materials Database"}, "values": {"filled_shells": {"La 5d": {"electrons_per_atom": 1.4, "centre_eV": -4.0, "lower_mark_eV": -5.9, "upper_mark_eV": -1.5}, "La 4f": {"electrons_per_atom": 0.2, "centre_eV": -3.13, "lower_mark_eV": -4.5, "upper_mark_eV": -0.8}, "Ru 4d": {"electrons_per_atom": 7.5, "centre_eV": -2.64, "lower_mark_eV": -5.9, "upper_mark_eV": -0.6}, "Os 5d": {"electrons_per_atom": 7.2, "centre_eV": -2.92, "lower_mark_eV": -6.2, "upper_mark_eV": -0.7}, "P 3p": {"electrons_per_atom": 3.4, "centre_eV": -4.33, "lower_mark_eV": -6.1, "upper_mark_eV": -1.5}, "O 2p": {"electrons_per_atom": 4.6, "centre_eV": -3.81, "lower_mark_eV": -4.6, "upper_mark_eV": -2.9}}, "states_at_the_fermi_level_per_eV_per_atom": 0.2, "mean_states_per_eV_per_atom_in_ranges_from_the_fermi_level": {"−1.5 to 0 eV": 0.54, "−0.3 to 0 eV": 0.37, "0 to 0.3 eV": 0.16, "0 to 1.5 eV": 0.17}, "shares_at_the_fermi_level_percent": {"Ru 4d": 31, "Os 5d": 26, "P 3p": 18, "La 5d": 10, "O 2p": 2, "La 4f": 2, "the rest": 10}, "states_at_the_fermi_level_per_eV_per_atom_of_its_element": {"La 5d": 0.079, "La 4f": 0.017, "Ru 4d": 0.51, "Os 5d": 0.43, "P 3p": 0.15, "O 2p": 0.019}}, "ground_state": {"method": "r²SCAN", "program": "our DFT code", "energy_above_hull_meV_per_atom": 0, "magnetic_order": "none"}, "notes_on_the_results": {"notes": ["Within 1.5 eV of the Fermi level the density of states, per eV and atom and averaged over about 0.1 eV, is highest (0.80) at −1.00 eV. It stays above half of that from −1.23 to −0.53 eV. Within 1.5 eV of the Fermi level it is lowest (0.12) at +0.55 eV."]}, "run_times": {"this_property": ["Our DFT code, r²SCAN single point with density of states (8 atoms, 324 k-points, 2,048-point k-mesh for the density of states): 98 s on 4 vCPUs (Intel Xeon)."]}}